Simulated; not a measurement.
{"molecule": "ReOF5", "what": "How pentafluorooxorhenium ionises, takes up an electron and breaks into ions, in the gas", "formula": "F5ORe", "about": "Each species is calculated as one molecule in vacuum, in its lowest form found. Molecules are chosen to fill series, and some have never been made.", "series": ["The ions of ReOFₙ, in the gas", "Ions by the loss of O from ReOFₙ, in the gas", "Ions by the loss of F from ReOFₙ, in the gas"], "method": {"program": "PySCF 2.15.1, with density fitting. Our own code converges most of its orbitals, by direct minimisation, moves the atoms, and does some of its sums in a faster order.", "structures": "Relaxed in ωB97X-D3(BJ) and def2-TZVP (def2-SVP on C and H past 12 atoms), with core potentials beyond Kr, and with diffuse s and p functions for an anion. Differences of its forces gave the harmonic vibrations. Hirshfeld's charges and spins rest on spherical, spin-restricted Hartree–Fock atoms in their ground configurations, with fractional fillings.", "search": "A neutral's shapes, conformers and spins were searched with the learned potential OrbMol-v2, and then with DFT. Each ion was relaxed in its likely spins, first in def2-SVP, from the neutral's structure, from forms that the potential proposed and, with up to 8 atoms, from stretched and bent ones. It's the lowest form that any start reached, even if its bonds changed. Other isomers weren't searched for, and may lie lower.", "energies": "Differences of single points on those structures, with all electrons and scalar relativity (X2C), in x2c-TZVPPall with diffuse s, p and d functions (on H, x2c-TZVPall with a diffuse s). Each electronic state is the lowest found in ωB97X-D3(BJ), and the other methods start from it. Open shells are unrestricted, and so is a singlet where that was found to lower it. The main method is ωB97M-V, whose VV10 term is added after convergence, and B2GP-PLYP is a double hybrid. Each species has the spin that is lowest in ωB97M-V, unless all three other functionals put another lower. PBE0, and r²SCAN more so, tend to spread a hole or an extra electron too widely, which makes such ions too stable. An anion counts only if it holds its electron, in ωB97M-V and at its own structure, since the energy of one that doesn't depends on the basis.", "CCSD(T)": "On BHandHLYP's determinant of the same state, in x2c-QZVPPall with diffuse s to f functions (on H, x2c-TZVPPall with diffuse s and p). The empty orbitals are cut to the natural ones with fillings over about 10⁻⁴, and MP2 adds the rest. The valence is correlated, with the outer core of groups 1 to 12 and the filled d shell of groups 13 and 14. It isn't extrapolated to a complete basis.", "shared_terms": "Every method's value includes the same spin–orbit shift, from two-component X2C with Boettger's screening, in a split-valence basis, with 30% exact and 70% non-collinear Slater exchange, whose spin part is scaled where a transition metal's spin would otherwise change. In tests that scaling itself lowered a state by up to 0.14 eV (2% of an ionisation energy), and which states had it isn't recorded. The shift can also miss much of a degenerate level's lowering, which matters most in small radicals of heavy metals. Adiabatic values and thresholds are for 0 K, with the same unscaled zero-point energies. Vertical ones have none. An affinity is positive where the anion lies below the neutral.", "neutrals_whose_search_was_refined_in_PBE0-D3(BJ)_in_dft": ["ReF5"]}, "checks_against_measurements": ["On 24 measured vertical ionisation energies of transition metals' compounds (d⁰ and d¹⁰ halides and oxides, metallocenes and two carbonyls), ωB97M-V is off by a mean of 0.22 eV (2.3%), which passes the limit of 5% that was set beforehand, as do its trends. It had no case like this one, so this counts as unchecked.", "On 23 measured adiabatic ionisation energies of transition metals' compounds (small oxides, carbonyls, Cp compounds and three monofluorides), ωB97M-V is off by a mean of 0.22 eV (2.9%), which passes the limit of 5% that was set beforehand, as do its trends. It had no case like this one, so this counts as unchecked.", "On 36 measured adiabatic electron affinities of transition metals' compounds (mostly oxides and carbonyls, with only two halides), ωB97M-V is off by a mean of 0.20 eV (9.8%), which passes the limit of 12% that was set beforehand, as do its trends. It had no case like this one, so this counts as unchecked.", "On 14 measured vertical detachment energies (two thirds of them of metal halides' closed-shell anions), ωB97M-V is off by a mean of 0.13 eV (2.7%), but that is too few to judge. It gave no value for 1 more. Its mean signed error is -2.0%, and its largest is 0.22 eV. Its differences between related molecules are 17% off, and 5 of the 5 that are clearly not zero have the right sign. The other methods' mean errors are PBE0-D3(BJ) 11.1% on 14, r²SCAN-D4 15.0% on 14, B2GP-PLYP-D3(BJ) 5.4% on 14, CCSD(T) 1.2% on 14.", "On 16 measured thresholds of dissociative ionisation (of halomethanes, three hydrides and three carbonyls), ωB97M-V is off by a mean of 0.25 eV (2.1%), which passes the limit of 3% that was set beforehand, as do its trends. It had no case like this one, so this counts as unchecked.", "Vertical affinities and the other thresholds have no check of their own."], "check_of_the_search": "120 of these molecules, of up to 25 atoms, were drawn at random and calculated again from other starts, with twice the search. Of 63 main-group ones, 59 kept their ionisation energies and adiabatic affinity within 0.05 eV (about 0.5% of an ionisation energy), and in 1 a value changed by over 0.2 eV or only one search found the ion. Of 57 with a transition metal, 54 kept their ionisation energies and adiabatic affinity within 0.05 eV (about 0.5% of an ionisation energy), and in none a value changed by over 0.2 eV or only one search found the ion.", "check_in_a_second_code": "Psi4 1.11 repeated ωB97M-V's single points for 56 small molecules drawn at random, from its own first guess and with no search for the electronic state. Of 99 adiabatic ionisation energies and affinities, 88 agree within 0.02 eV (about 0.2% of an ionisation energy, or 1% of an affinity), and 9 differ by over 0.1 eV. In 8 of those Psi4's total energies are the higher, as they would be if it stopped in a higher state. The median difference is 0.3 meV. ", "doubts": ["Some of these results are doubtful; see the notes after them."], "ionisation": {"vertical_ionisation_energy": {"eV": {"ωB97M-V": 14.55, "PBE0-D3(BJ)": 14.3, "r²SCAN-D4": 13.79, "B2GP-PLYP-D3(BJ)": 14.81, "CCSD(T)": 14.76}, "agreement": "They agree on its sign, and span 1.02 eV (7% of ωB97M-V's).", "of_which_eV": {"spin–orbit": 0.0}}, "adiabatic_ionisation_energy": {"eV": {"ωB97M-V": 12.89, "PBE0-D3(BJ)": 12.84, "r²SCAN-D4": 12.94, "B2GP-PLYP-D3(BJ)": 12.89, "CCSD(T)": 12.99}, "agreement": "They agree on its sign, and span 0.15 eV (1% of ωB97M-V's).", "of_which_eV": {"zero-point": -0.02, "spin–orbit": -0.02}}, "the_ion's_relaxation_from_the_neutral's_structure_in_ωB97M-V_eV": -1.61, "the_orbital_that_is_emptied_in_ωB97M-V": {"percent_on": {"O 2p": 57, "F 2p": 34, "Re 5d": 7}, "rms_radius_Å": 1.6, "without_that_electron_it_is_a": "doublet"}}, "attachment": {"vertical_electron_affinity": {"eV": {"ωB97M-V": 4.3, "PBE0-D3(BJ)": 4.06, "r²SCAN-D4": 3.61, "B2GP-PLYP-D3(BJ)": 3.88, "CCSD(T)": 4.14}, "agreement": "They agree on its sign, and span 0.69 eV (16% of ωB97M-V's).", "of_which_eV": {"spin–orbit": 0.05}}, "adiabatic_electron_affinity": {"eV": {"ωB97M-V": 4.68, "PBE0-D3(BJ)": 4.41, "r²SCAN-D4": 4.04, "B2GP-PLYP-D3(BJ)": 4.32, "CCSD(T)": 4.59}, "agreement": "They agree on its sign, and span 0.64 eV (14% of ωB97M-V's).", "of_which_eV": {"zero-point": 0.04, "spin–orbit": 0.02}}, "anion's_vertical_detachment_energy": {"eV": {"ωB97M-V": 5.15, "PBE0-D3(BJ)": 4.88, "r²SCAN-D4": 4.38, "B2GP-PLYP-D3(BJ)": 4.63, "CCSD(T)": 4.93}, "agreement": "They agree on its sign, and span 0.77 eV (15% of ωB97M-V's).", "of_which_eV": {"spin–orbit": 0.05}}, "the_ion's_relaxation_from_the_neutral's_structure_in_ωB97M-V_eV": -0.38, "the_extra_electron's_orbital_in_the_relaxed_anion_in_ωB97M-V": {"percent_on": {"Re 5d": 62, "F 2p": 34, "beyond the free atoms' filled and partly filled shells": 4}, "rms_radius_Å": 1.4, "without_that_electron_it_is_a": "singlet"}}, "breaking": {"a_threshold_is": "The least energy that an electron has to bring, for two parts at rest in their lowest forms. An ion can appear later than that, since no barrier or rate of breaking is calculated, and attachment happens only at the molecule's resonances, which aren't calculated either. A negative threshold means that the step gives out energy. To break a bond into neutrals or an ion pair, an electron usually has to excite the molecule first, which can take several eV more than the energy given. Only the breaks that are listed were calculated, and another, such as one within a ligand or the loss of H2 or HX, may need less.", "breaks": [{"parts": [{"species": "ReF5", "name": "rhenium pentafluoride", "spins": {"ReF5": "triplet", "ReF5⁺": "doublet", "ReF5⁻": "quartet"}, "in_ωB97M-V_eV": {"adiabatic ionisation energy": 10.43, "adiabatic electron affinity": 3.36}}, {"species": "O", "name": "oxygen atom", "spins": {"O": "triplet", "O⁺": "quartet", "O⁻": "doublet"}, "in_ωB97M-V_eV": {"adiabatic ionisation energy": 13.79, "adiabatic electron affinity": 1.47}}], "thresholds": [{"bond dissociation energy at 0 K": "ReOF5 → ReF5 + O", "eV": {"ωB97M-V": 4.58, "PBE0-D3(BJ)": 4.82, "r²SCAN-D4": 5.59, "B2GP-PLYP-D3(BJ)": 5.34, "CCSD(T)": 5.07}, "agreement": "They agree on its sign, and span 1.01 eV (22% of ωB97M-V's).", "of_which_eV": {"zero-point": -0.13, "spin–orbit": -0.07}}, {"dissociative ionisation": "e⁻ + ReOF5 → ReF5⁺ + O + 2 e⁻", "eV": {"ωB97M-V": 15.01, "PBE0-D3(BJ)": 15.05, "r²SCAN-D4": 15.46, "B2GP-PLYP-D3(BJ)": 15.57, "CCSD(T)": 15.47}, "agreement": "They agree on its sign, and span 0.56 eV (4% of ωB97M-V's).", "of_which_eV": {"zero-point": -0.1, "spin–orbit": -0.12}, "dissociation_energy_of_ReOF5⁺_into_these_in_ωB97M-V_eV": 2.12}, {"dissociative ionisation": "e⁻ + ReOF5 → ReF5 + O⁺ + 2 e⁻", "eV": {"ωB97M-V": 18.37, "PBE0-D3(BJ)": 18.65, "r²SCAN-D4": 19.28, "B2GP-PLYP-D3(BJ)": 18.99, "CCSD(T)": 18.57}, "agreement": "They agree on its sign, and span 0.91 eV (5% of ωB97M-V's).", "of_which_eV": {"zero-point": -0.13, "spin–orbit": -0.07}, "dissociation_energy_of_ReOF5⁺_into_these_in_ωB97M-V_eV": 5.48}, {"dissociative attachment": "e⁻ + ReOF5 → ReF5⁻ + O", "eV": {"ωB97M-V": 1.21, "PBE0-D3(BJ)": 1.61, "r²SCAN-D4": 2.57, "B2GP-PLYP-D3(BJ)": 2.06, "CCSD(T)": 1.63}, "agreement": "They agree on its sign, and span 1.36 eV (112% of ωB97M-V's).", "of_which_eV": {"zero-point": -0.17, "spin–orbit": -0.04}, "dissociation_energy_of_ReOF5⁻_into_these_in_ωB97M-V_eV": 5.9}, {"dissociative attachment": "e⁻ + ReOF5 → ReF5 + O⁻", "eV": {"ωB97M-V": 3.11, "PBE0-D3(BJ)": 3.45, "r²SCAN-D4": 4.1, "B2GP-PLYP-D3(BJ)": 3.97, "CCSD(T)": 3.67}, "agreement": "They agree on its sign, and span 0.99 eV (32% of ωB97M-V's).", "of_which_eV": {"zero-point": -0.13, "spin–orbit": -0.07}, "dissociation_energy_of_ReOF5⁻_into_these_in_ωB97M-V_eV": 7.79}, {"ion pair": "e⁻ + ReOF5 → ReF5⁺ + O⁻ + e⁻", "eV": {"ωB97M-V": 13.54, "PBE0-D3(BJ)": 13.68, "r²SCAN-D4": 13.97, "B2GP-PLYP-D3(BJ)": 14.19, "CCSD(T)": 14.07}, "agreement": "They agree on its sign, and span 0.65 eV (5% of ωB97M-V's).", "of_which_eV": {"zero-point": -0.1, "spin–orbit": -0.12}}]}, {"parts": [{"species": "ReOF4", "name": "tetrafluorooxorhenium", "spins": {"ReOF4": "doublet", "ReOF4⁺": "singlet", "ReOF4⁻": "singlet"}, "in_ωB97M-V_eV": {"adiabatic ionisation energy": 10.65, "adiabatic electron affinity": 2.94}}, {"species": "F", "name": "fluorine atom", "spins": {"F": "doublet", "F⁺": "triplet", "F⁻": "singlet"}, "in_ωB97M-V_eV": {"adiabatic ionisation energy": 17.43, "adiabatic electron affinity": 3.34}}], "thresholds": [{"bond dissociation energy at 0 K": "ReOF5 → ReOF4 + F", "eV": {"ωB97M-V": 2.58, "PBE0-D3(BJ)": 2.68, "r²SCAN-D4": 3.23, "B2GP-PLYP-D3(BJ)": 2.9, "CCSD(T)": 2.76}, "agreement": "They agree on its sign, and span 0.65 eV (25% of ωB97M-V's).", "of_which_eV": {"zero-point": -0.08, "spin–orbit": -0.03}}, {"dissociative ionisation": "e⁻ + ReOF5 → ReOF4⁺ + F + 2 e⁻", "eV": {"ωB97M-V": 13.23, "PBE0-D3(BJ)": 13.14, "r²SCAN-D4": 13.32, "B2GP-PLYP-D3(BJ)": 13.2, "CCSD(T)": 13.3}, "agreement": "They agree on its sign, and span 0.18 eV (1% of ωB97M-V's).", "of_which_eV": {"zero-point": -0.05, "spin–orbit": -0.02}, "dissociation_energy_of_ReOF5⁺_into_these_in_ωB97M-V_eV": 0.34}, {"dissociative ionisation": "e⁻ + ReOF5 → ReOF4 + F⁺ + 2 e⁻", "eV": {"ωB97M-V": 20.01, "PBE0-D3(BJ)": 20.11, "r²SCAN-D4": 20.75, "B2GP-PLYP-D3(BJ)": 20.27, "CCSD(T)": 20.09}, "agreement": "They agree on its sign, and span 0.74 eV (4% of ωB97M-V's).", "of_which_eV": {"zero-point": -0.08, "spin–orbit": -0.03}, "dissociation_energy_of_ReOF5⁺_into_these_in_ωB97M-V_eV": 7.12}, {"dissociative attachment": "e⁻ + ReOF5 → ReOF4⁻ + F", "eV": {"ωB97M-V": -0.37, "PBE0-D3(BJ)": 0.05, "r²SCAN-D4": 0.92, "B2GP-PLYP-D3(BJ)": 0.19, "CCSD(T)": -0.12}, "agreement": "They disagree on its sign, and span 1.29 eV (349% of ωB97M-V's).", "of_which_eV": {"zero-point": -0.12, "spin–orbit": -0.11}, "dissociation_energy_of_ReOF5⁻_into_these_in_ωB97M-V_eV": 4.32}, {"dissociative attachment": "e⁻ + ReOF5 → ReOF4 + F⁻", "eV": {"ωB97M-V": -0.76, "PBE0-D3(BJ)": -0.54, "r²SCAN-D4": -0.06, "B2GP-PLYP-D3(BJ)": -0.46, "CCSD(T)": -0.58}, "agreement": "They agree on its sign, and span 0.70 eV (92% of ωB97M-V's).", "of_which_eV": {"zero-point": -0.08, "spin–orbit": -0.03}, "dissociation_energy_of_ReOF5⁻_into_these_in_ωB97M-V_eV": 3.93}, {"ion pair": "e⁻ + ReOF5 → ReOF4⁺ + F⁻ + e⁻", "eV": {"ωB97M-V": 9.9, "PBE0-D3(BJ)": 9.92, "r²SCAN-D4": 10.03, "B2GP-PLYP-D3(BJ)": 9.85, "CCSD(T)": 9.95}, "agreement": "They agree on its sign, and span 0.18 eV (2% of ωB97M-V's).", "of_which_eV": {"zero-point": -0.05, "spin–orbit": -0.02}}]}], "notes": ["In ωB97M-V the lowest dissociative ionisation here is e⁻ + ReOF5 → ReOF4⁺ + F + 2 e⁻, at 13.23 eV. It's the lowest in the other methods too.", "In ωB97M-V the lowest dissociative attachment here is e⁻ + ReOF5 → ReOF4 + F⁻, at -0.76 eV. It's the lowest in the other methods too."]}, "structures": [{"species": "ReOF5", "spin": "singlet", "starts_relaxed": {"by the learned potential": 16, "by DFT": 5}, "in_ωB97X-D3(BJ)": {"parts": [{"part": "Re", "count": 1, "Hirshfeld_charge_e": 0.98}, {"part": "O", "count": 1, "distances_Å": {"Re–O": 1.665}, "Hirshfeld_charge_e": -0.17}, {"part": "F", "count": 4, "distances_Å": {"Re–F": 1.828}, "Hirshfeld_charge_e": -0.14}, {"part": "F", "count": 1, "distances_Å": {"Re–F": 1.881}, "Hirshfeld_charge_e": -0.23}], "angles_degrees": {"F–Re–F": [85, 86, 90, 171], "F–Re–O": [94, 95, 180]}, "zero_point_energy_eV": 0.436, "harmonic_wavenumbers_cm⁻¹": "124 128 223 265 266 317 322 367 368 644 671 728 729 761 1119", "atoms_Å": "Re 0.000 0.000 0.000; O -1.351 0.784 -0.577; F -0.292 -1.523 -0.968; F 0.527 1.388 1.067; F 1.524 -0.886 0.657; F 1.102 0.615 -1.323; F -0.871 -0.751 1.421"}}, {"species": "ReOF5⁺", "spin": "doublet", "⟨S²⟩_in_ωB97M-V": 0.75, "starts_relaxed": {"by the learned potential": 17, "by DFT": 7}, "in_ωB97X-D3(BJ)": {"parts": [{"part": "Re", "count": 1, "Hirshfeld_charge_e": 1.13, "Hirshfeld_spin": 0.01}, {"part": "O", "count": 1, "distances_Å": {"Re–O": 1.628}, "Hirshfeld_charge_e": -0.03, "Hirshfeld_spin": 0.0}, {"part": "F", "count": 4, "distances_Å": {"Re–F": 1.796}, "Hirshfeld_charge_e": -0.06, "Hirshfeld_spin": 0.0}, {"part": "F", "count": 1, "distances_Å": {"Re–F": 2.582}, "Hirshfeld_charge_e": 0.16, "Hirshfeld_spin": 0.99}], "angles_degrees": {"F–Re–F": [76, 78, 87, 152, 155], "F–Re–O": [102, 104, 180]}, "zero_point_energy_eV": 0.414, "harmonic_wavenumbers_cm⁻¹": "98 123 146 165 246 254 280 329 336 370 726 793 798 813 1197", "atoms_Å": "Re 0.000 0.000 0.000; O -1.328 0.755 -0.565; F -0.058 -1.576 -0.858; F 0.686 1.218 1.127; F 2.101 -1.199 0.903; F 1.291 0.477 -1.155; F -0.592 -0.876 1.453"}}, {"species": "ReOF5⁻", "spin": "doublet", "⟨S²⟩_in_ωB97M-V": 0.76, "starts_relaxed": {"by the learned potential": 17, "by DFT": 6}, "in_ωB97X-D3(BJ)": {"parts": [{"part": "Re", "count": 1, "Hirshfeld_charge_e": 0.71, "Hirshfeld_spin": 0.8}, {"part": "O", "count": 1, "distances_Å": {"Re–O": 1.673}, "Hirshfeld_charge_e": -0.28, "Hirshfeld_spin": -0.06}, {"part": "F", "count": 4, "distances_Å": {"Re–F": 1.903}, "Hirshfeld_charge_e": -0.28, "Hirshfeld_spin": 0.07}, {"part": "F", "count": 1, "distances_Å": {"Re–F": 1.923}, "Hirshfeld_charge_e": -0.31, "Hirshfeld_spin": 0.0}], "angles_degrees": {"F–Re–F": [85, 89, 90, 169, 170], "F–Re–O": [95, 180]}, "zero_point_energy_eV": 0.392, "harmonic_wavenumbers_cm⁻¹": "156 159 196 229 272 275 276 323 324 551 584 612 613 664 1086", "atoms_Å": "Re 0.000 0.000 0.000; O -1.352 0.752 -0.635; F -0.253 -1.632 -0.946; F 0.528 1.477 1.077; F 1.556 -0.864 0.729; F 1.186 0.591 -1.366; F -0.904 -0.749 1.498"}}], "notes_on_the_results": {"doubts": ["ωB97M-V is 0.56 eV from CCSD(T) for e⁻ + ReOF5 → ReF5 + O⁻ (and over 0.35 eV for 4 more thresholds), so the main value is unsure.", "CCSD(T) is unsure, since its triples move it by 1.26 eV for e⁻ + ReOF5 → ReF5⁻ + O (and over 0.6 eV for the anion's vertical detachment energy and 6 more thresholds)."]}, "run_times": ["search over shapes, conformers and spins, with the learned potential OrbMol-v2, 2 runs (6 to 7 atoms): 13 to 15 s each on 4 vCPUs (AMD EPYC).", "ωB97X-D3(BJ) relaxations of a neutral species, with its vibrations, and its single points in four functionals and with spin–orbit coupling, and its ions at that structure, its Hartree–Fock orbitals and its dipole in small fields, in PySCF, 3 runs (6 to 7 atoms): 977 to 1,117 s each on 8 vCPUs (AMD EPYC).", "CCSD(T) in a quadruple-zeta basis, in PySCF, 18 runs (6 to 7 atoms): 241 to 10,379 s each on 32 vCPUs (AMD EPYC, Intel Xeon).", "search over the ions' shapes, conformers and spins, with the learned potential OrbMol-v2, 3 runs (6 to 7 atoms): 24 to 49 s each on 4 vCPUs (AMD EPYC).", "ωB97X-D3(BJ) relaxations of a cation, with its vibrations, and its single points in four functionals and with spin–orbit coupling, in PySCF, 3 runs (6 to 7 atoms): 500 to 1,288 s each on 8 vCPUs (AMD EPYC).", "ωB97X-D3(BJ) relaxations of an anion, with its vibrations, and its single points in four functionals and with spin–orbit coupling, in PySCF, 3 runs (6 to 7 atoms): 1,010 to 1,344 s each on 8 vCPUs (AMD EPYC).", "ωB97X-D3(BJ) relaxations of a neutral species, with its vibrations, and its single points in four functionals and with spin–orbit coupling, and its ions at that structure, its Hartree–Fock orbitals and its dipole in small fields, in PySCF, 2 runs (1 atoms): 14 to 36 s each on 4 vCPUs (AMD EPYC).", "CCSD(T) in a quadruple-zeta basis, in PySCF, 6 runs (1 atoms): 5 to 10 s each on 4 vCPUs (AMD EPYC).", "ωB97X-D3(BJ) relaxations of a cation, with its vibrations, and its single points in four functionals and with spin–orbit coupling, in PySCF, 2 runs (1 atoms): 7 to 10 s each on 4 vCPUs (AMD EPYC).", "ωB97X-D3(BJ) relaxations of an anion, with its vibrations, and its single points in four functionals and with spin–orbit coupling, in PySCF, 2 runs (1 atoms): 10 to 13 s each on 4 vCPUs (AMD EPYC)."]}